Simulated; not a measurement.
{"step": "SiHCl3* → SiCl3* + H*", "covered_by": "dmap*, 3 in the cell, or 1.9 a nm²", "abbreviations": {"dmap": "1-dimethylamino-2-propoxide, C5H12NO"}, "face": "NiSi(111)", "about": "Part of a network of reactions for the thermal atomic layer deposition of NiSi on itself. The slab was cut from the crystal at rev-vdW-DF2's lattice (a = 5.156, b = 3.364, c = 5.600 Å), and is 8.2 Å thick, with its lowest 57% of atoms held and Ni and Si outermost. In rev-vdW-DF2 it had the lowest surface energy, by only 1 to 3%, of 39 endings of 9 low-index faces that aren't polar, each in its smallest cell, at chemical potentials midway between those of the film's equilibria with its two neighbouring solids. In rev-vdW-DF2's tests of this slab with Cl, CO and an adatom, a finer k-mesh than the energies' moved an energy of adsorption by up to 0.01 eV (0.8%), a wider cell (where the site was the same) by 0.009 eV (0.7%), and more held layers by 0.03 eV (2.3%), where the percentages are of those energies' mean size.", "method": "Plane-wave PAW DFT in our DFT code. rev-vdW-DF2 made the structures and vibrations, from starts that learned potentials proposed, and r²SCAN+rVV10, optB88-vdW and RPBE are single points on those structures. optB88-vdW is close kin to rev-vdW-DF2, so their agreement shows little. RPBE has no dispersion, so it binds large fragments too weakly, to the slab and to each other. A star marks what is adsorbed. Energies are electronic, with no zero-point energy unless they say so. PET-MAD ran with D3 dispersion. The slab is Ni56Si64, with its lowest 68 atoms held, in a cell of 1.54 nm² by 27.5 Å, with a dipole correction. Its k-mesh is 2×2 shifted for structures and 3×3 shifted for energies, which are extrapolated from a Gaussian smearing of 0.2 eV. Each energy had a search for lower electronic states. rev-vdW-DF2's also tested for a magnet, and the other methods have spin only where it found one. In a bond or a structure the slab's atoms are marked (s) and the layer's (l), and z is from the slab's highest atom under the layer alone. Atoms count as bonded within 1.22 times the sum of their covalent radii plus 0.1 Å, and hollows of different stacking aren't told apart. Wavenumbers are with the slab held still, so by the reduced mass the stretch of a bond to one of its atoms is too low, by up to about half where that atom is much the lighter. The layer is held still too, so the stretch of a heavy atom's bond to one of its light atoms can be several times too low. The layer's copies are spectators, and whatever the equation names is added to them. Every structure has that same count, which stay whole on the slab but are arranged anew, and its energy is taken against the layer alone, as its own search arranged it, which needn't be the lowest way. What is added can squeeze the spectators into the rest of a small cell, which can cost more than on a wide face at this coverage. Only a metal atom that is added, bare or in a complex, may bond to spectators, and not if one of its ligands is their like. Any other bond to one counts as another species, and so as another step. Whether such a layer would form, or last at a process's temperature, isn't tested here. Each reactant and product is at its lowest found, in a cell of its own with the whole layer. But SiHCl3* was sought by landing the free molecule, so a lower form may lie behind a barrier. A path may pass through such a form, and the values still count from the given one.", "the_layer_alone_in_rev-vdW-DF2": {"copies_by_their_bonds": {"N to 1 Si; O to 1 Si": 3}}, "search": "The learned potential PET-MAD began 18 scans and 40 guesses with the bonds half made, tried tops in 64 further arrangements of the spectators, and refined the lowest. DFT tried 3 of its lowest paths, and a lower one may exist. Moves between sites, of the spectators too, are taken to be faster than the step.", "known_errors": ["Against 15 barriers of small molecules on Ru, Rh, Ir and NiAl, derived from measurements (three are those of functionals that match molecular beams, one of them RPBE), the mean absolute error was 0.41 eV (46% of the mean size) in rev-vdW-DF2, 0.50 (55%) in r²SCAN+rVV10, 0.35 (39%) in optB88-vdW and 0.16 (18%) in RPBE. On average rev-vdW-DF2 put the 7 from the gas 0.56 eV (77%) too low, the 5 splittings on the surface 0.29 eV (31%) too low and the 3 recombinations 0.28 eV (22%) too high. In rev-vdW-DF2, 29 differences between them of over 0.2 eV (0.87 on average) were 58% off, and 86% had the right sign. So rev-vdW-DF2 missed our pass mark (0.2 eV and 25%, with differences under 50% off and 85% right in sign). RPBE met it. Trends between faces are barely tested. No measured case had a halogen, a precursor or a large ligand, or was on Mo or a silicide.", "That check is of clean faces. Among spectators only two values were checked, water's binding among O on Ru and CO's barrier to burning among O on Rh (with 0.44 of a layer, against the measured 0.5), and the mean absolute error was 0.18 eV (20% of the mean size) in rev-vdW-DF2, 0.33 (37%) in r²SCAN+rVV10, 0.18 (21%) in optB88-vdW and 0.27 (30%) in RPBE. These are too few for a pass.", "A lower arrangement may exist. A fragment that is no step's reactant has seldom had such a start.", "Of 161 random states and tops on covered faces, a search twice as long from another seed found one lower by over 0.1 eV for 29 (18%), by 1.12 eV at most, and only a higher one for 25. It found one for 1 of the 2 that had none.", "In 14 random cases with no spin in the narrower cells, VASP's r²SCAN+rVV10 gave the saddles' heights over their two ends within 0.008 eV of this program's on average (1.0% of their mean size), and 0.04 eV at worst."], "outcome": "The top is a saddle that was converged on DFT's forces, with a negative curvature along its mode. DFT relaxations from its two sides gave the structures before and after it. Those could stop at 0.05 eV/Å, so either may be a shelf and no true minimum.", "top_above_the_reactants_eV": {"covered": {"rev-vdW-DF2": 0.39, "r²SCAN+rVV10": 0.45, "optB88-vdW": 0.38, "RPBE": 1.08, "range": "0.70 eV, 122% of their mean size (0.07 eV without RPBE)"}, "clean": {"rev-vdW-DF2": 0.3, "r²SCAN+rVV10": 0.28, "optB88-vdW": 0.36, "RPBE": 0.51}}, "top_above_the_free_molecule_eV": {"covered": {"rev-vdW-DF2": 0.0, "r²SCAN+rVV10": 0.04, "optB88-vdW": -0.16, "RPBE": 1.36, "range": "1.52 eV, 390% of their mean size (0.20 eV without RPBE)", "signs": "differ"}, "clean": {"rev-vdW-DF2": -0.11, "r²SCAN+rVV10": -0.15, "optB88-vdW": -0.13, "RPBE": 0.72}}, "rates": {"about": "By transition-state theory, at kT/h over the highest in free energy of the top and the two sides, with no tunnelling, diffusion or count of equivalent paths. Where two fragments meet, a constant is per site, and is to be multiplied by both coverages. The adsorbate's atoms vibrate harmonically on a rigid slab, with imaginary modes and those under 50 cm⁻¹ raised to that, which understates the entropy of what is loosely bound. They leave out the layer's own vibrations and the entropy of its arrangements. The products apart have no energy here, so no rise to them is counted.", "°C": [200, 300, 400], "forward": {"rev-vdW-DF2_zero_point_change_to_the_top_eV": -0.14, "rev-vdW-DF2_prefactor_over_the_top_at_300_°C_per_s": "3.4e+12", "log10_rate_constant_per_s": {"rev-vdW-DF2": [9.7, 10.3, 10.7], "r²SCAN+rVV10": [9.1, 9.7, 10.2], "optB88-vdW": [9.8, 10.4, 10.8], "RPBE": [2.4, 4.2, 5.5], "range": [7.4, 6.2, 5.3], "range_without_RPBE": [0.7, 0.7, 0.6]}}, "from_the_gas": {"about": "Of an ideal gas that is trapped at every collision, and then either leaves or takes this step, on 15 sites a nm². It assumes a free way to where the path begins, which may be a ready hole in the layer, so the real chance may be orders of magnitude lower.", "collisions_per_site_and_s_at_10_Pa": [6900.0, 6300.0, 5800.0], "log10_chance_per_collision_if_the_way_in_is_free": {"rev-vdW-DF2": [-2.7, -2.7, -2.6], "r²SCAN+rVV10": [-3.1, -3.0, -2.9], "optB88-vdW": [-1.0, -1.3, -1.4], "RPBE": [-17.2, -14.6, -12.8], "range": [16.2, 13.3, 11.4], "range_without_RPBE": [2.1, 1.7, 1.5]}}}, "in_rev-vdW-DF2": {"apart": {"SiHCl3*": "it lies clear of the slab", "H*": "H to 1 Si"}, "along_the_path": {"before": {"eV_against_the_top_on_the_structures_mesh": -0.39, "parting_Si2–H3_Å": 1.48, "bonded": "it lies clear of the slab"}, "top": {"eV_against_the_top_on_the_structures_mesh": 0.0, "parting_Si2–H3_Å": 1.77, "bonded": "H to 1 Si"}, "after": {"eV_against_the_top_on_the_structures_mesh": -0.7, "parting_Si2–H3_Å": 4.37, "bonded": "H to 1 Si"}}, "at_the_top": {"bonds_to_the_slab_Å": {"H3–Si(s)": [1.89]}, "own_bonds_Å": {"Cl1–Si2": 2.15, "Si2–H3": 1.77, "Si2–Cl4": 2.13, "Si2–Cl5": 2.13}, "bader_charge_e": -0.47, "bader_charges_e": {"Cl1": -0.73, "Si2": 1.98, "H3": -0.24, "Cl4": -0.74, "Cl5": -0.74}, "work_function_eV": {"the_layer_alone": 2.56, "with_it": 3.55}, "wavenumbers_cm-1": "621i 49 53 60 66 87 96 159 175 225 436 455 495 803 869", "to_the_nearest_spectators_Å": ["Cl1–H(l) 2.60", "Si2–H(l) 2.70", "Cl1–H(l) 2.74"], "structure_Å": "Cl1 0.00 0.00 4.43; Si2 -0.87 -1.68 3.42; H3 -0.73 -2.41 1.81; Cl4 -2.96 -1.34 3.71; Cl5 -0.39 -3.22 4.80; Si(s) -0.66 -3.18 0.09; H(l) 2.19 -1.40 4.25; H(l) -2.18 -3.99 2.93; H(l) -1.10 1.25 2.26"}}, "notes": ["Some of the clean face's values are from a cell of another width.", "In RPBE the reactant lies above the free molecule at this structure, so barriers and rates from that state mean little there."], "doubts": ["Some of these results are doubtful; see the notes after them."], "notes_on_the_results": {"doubts": ["Past the top one product has yet to bond to the surface. DFT didn't follow the rest of the way, so the barrier may be too low."]}, "run_times": ["a search for a fragment's layers with the learned potential PET-MAD (272 atoms): 9,160 s on 16 vCPUs (AMD EPYC).", "anneals by molecular dynamics, and relaxations with a learned potential, and not DFT (177 atoms): 153 s on one shared H100.", "relaxations with a learned potential, and not DFT (177 atoms): 2 s on one shared H100.", "rev-vdW-DF2 relaxation of a slab in our DFT code, 4 runs (177 atoms): 172 to 348 s each on 16 vCPUs (AMD EPYC).", "rev-vdW-DF2 single point on a slab in our DFT code, with a search for lower electronic states, 4 runs (177 to 182 atoms): 72 to 1,631 s each on 16 vCPUs (AMD EPYC, Intel Xeon).", "a search for a fragment's poses with the learned potential PET-MAD (125 atoms): 744 s on 16 vCPUs (Intel Xeon).", "a search for a step's saddles with the learned potential PET-MAD, 2 runs (125 to 182 atoms): 2,127 to 4,725 s each on 16 vCPUs (Intel Xeon).", "a search for a fragment's poses among spectators with the learned potential PET-MAD (182 atoms): 866 s on 16 vCPUs (AMD EPYC).", "rev-vdW-DF2 search for a saddle and its ends in our DFT code, with the learned potential PET-MAD choosing the steps (182 atoms): 5,917 s on 16 vCPUs (AMD EPYC).", "r²SCAN+rVV10 single point on a slab in our DFT code, with a search for lower electronic states, 2 runs (177 to 182 atoms): 304 to 1,168 s each on 16 vCPUs (AMD EPYC, Intel Xeon).", "optB88-vdW single point on a slab in our DFT code, with a search for lower electronic states, 2 runs (177 to 182 atoms): 128 to 234 s each on 16 vCPUs (Intel Xeon).", "RPBE single point on a slab in our DFT code, with a search for lower electronic states, 2 runs (177 to 182 atoms): 99 to 108 s each on 16 vCPUs (Intel Xeon).", "rev-vdW-DF2 force constants of an adsorbate by finite differences in our DFT code (182 atoms): 1,848 s on 16 vCPUs (Intel Xeon)."]}